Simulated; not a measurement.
{"formula": "Sr4BiAt5", "space_group": "C2/m", "property": "electric field gradients and quadrupole couplings", "method": {"name": "r²SCAN+rVV10", "program": "dft", "known_error": "In our tests on 74 crystals, 83 quadrupole couplings of various elements lay typically 10% from the measured ones, and within 25% four times in five, though small ones can be far off."}, "notes": ["The gradients are for atoms at rest. Vzz is the tensor's principal value of largest size. A coupling is the size of eQVzz/h, for the isotope's tabulated quadrupole moment Q (Stone, IAEA, INDC(NDS)-0833, 2021, and for Bi arXiv:2503.19488). A site's number counts its element's sites in the structure's order. The gradients are calculated with harder PAW data than usual, which can change the gradients at elements other than Bi by about a tenth.", "Spin–orbit coupling is left out, which can move the gradients at and beside Bi and At. In our tests it moved some heavy elements' by next to nothing, and Bi's in Bi₂Se₃ by over half.", "The remaining notes are on the crystal's structure and ground state.", "Nearly all the compounds of At from which the hull is built are copies of like elements' compounds, so a missing competing phase is likelier than usual.", "Spin–orbit coupling, left out unless a result names it, is strong in At. In our r²SCAN tests it raised four astatides' formation energies by 0.2 eV per At atom, lowered KAtF₄'s by as much, and narrowed the astatides' gaps by up to 0.9 eV.", "The ground state's two gaps alone don't show whether spin–orbit coupling has inverted the bands.", "Without spin–orbit coupling, the gap in r²SCAN+rVV10 of a compound of Pb, Bi or Po can be far wider than the real one, as it is in PbTe and Bi₂Te₃.", "With spin–orbit coupling a gap in r²SCAN+rVV10 is usually too narrow, unless the bands are inverted, so it needn't be nearer the real one than the gap without."], "caution": "Some of these results are doubtful; see the notes after them.", "values": {"sites": {"Sr1": {"Vzz_1e21_V_per_m2": -2.06, "asymmetry": 0.13, "isotope": "87Sr", "quadrupole_coupling_size_MHz": 15.2, "highest_NQR_line_MHz": 2.53}, "Sr2": {"Vzz_1e21_V_per_m2": 2.87, "asymmetry": 0.65, "isotope": "87Sr", "quadrupole_coupling_size_MHz": 21.2, "highest_NQR_line_MHz": 3.4}, "Bi": {"Vzz_1e21_V_per_m2": 3.94, "asymmetry": 0.81, "Vzz_axis": "at 46° to its shortest bond (to Sr)", "isotope": "209Bi", "quadrupole_coupling_size_MHz": 40.2, "highest_NQR_line_MHz": 6.34}, "At1": {"Vzz_1e21_V_per_m2": -34.9, "asymmetry": 0.45}, "At2": {"Vzz_1e21_V_per_m2": 3.43, "asymmetry": 0.11}, "At3": {"Vzz_1e21_V_per_m2": 13.4, "asymmetry": 0.09}}}, "structure": {"cell": {"a": 20.919, "b": 4.825, "c": 9.449, "beta": 105.16}, "sites": [["Sr", "4i", 0.1621, 0, 0.0951], ["Sr", "4i", 0.4946, 0, 0.7604], ["Bi", "2a", 0, 0, 0], ["At", "2c", 0, 0, 0.5], ["At", "4i", 0.3261, 0, 0.6499], ["At", "4i", 0.3322, 0, 0.1652]], "relaxed_in": "r²SCAN+rVV10", "starting_structure": "a guess, made by putting other elements into another crystal's structure, with its cell estimated from like compounds, by learned potentials and a fit to DFT's volumes"}, "ground_state": {"method": "r²SCAN+rVV10", "program": "dft", "energy_above_hull_meV_per_atom": 0, "magnetic_order": "none"}, "notes_on_the_results": {"notes": ["By Löwdin's projections, Bi's p orbital along the axis of Vzz holds 1.39 electrons, and the two across it 1.38 each on average. These counts move charge from anions to cations, so they compare only between sites with like neighbours, and to about 0.03 electron. In our tests an imbalance of under 0.2 electron followed the gradient poorly.", "Where the asymmetry is near 1, Vzz's sign and axis say little."]}, "run_times": {"this_property": ["r²SCAN+rVV10 single point with electric field gradients (10 atoms, 96 k-points, 800 eV cutoff): 47 s on 16 vCPUs (Intel Xeon).", "r²SCAN+rVV10 single point (10 atoms, 96 k-points): 35 s on 16 vCPUs (Intel Xeon).", "Together these used 22 vCPU-minutes."]}}